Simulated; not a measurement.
{"formula": "In2Te3", "space_group": "Imm2", "property": "lattice thermal conductivity", "of": {"temperature_K": 600}, "method": {"name": "the phonons' Boltzmann equation with three-phonon, four-phonon and isotope scattering, and wave-like tunnelling between branches, on forces from r²SCAN+rVV10", "program": "The DFT code, phono3py 4.13 and FourPhonon 1.3, with our own scripts for the force constants", "known_error": "In our test of r²SCAN near 300 K on 7 crystals with such strongly damped phonons, it was typically a factor of 1.4 from the measured value, and mostly too low."}, "notes": ["The conductivity is a mean over directions, for the perfect lattice as it is at 0 K, whether or not that survives to this temperature.", "The force constants were fitted to the forces in 218 randomly displaced supercells, with Born charges found by perturbation theory with r²SCAN.", "The strongest bonds set the cubic forces' share, which says little of a loosely held atom.", "The carriers' medians are weighted by the heat that each mode carries, and that of the free path needn't be the product of the other two. These medians follow whichever modes still carry the heat, so more scattering can raise them.", "The carriers' speed along a direction is only its part that way, and the figures that name no direction are of the mean.", "Branches are counted from the lowest at each wavevector.", "The phonons' mesh has 2,470 wavevectors, and a listed mode's share of the heat is that of all its equivalent wavevectors together. The modes nearest Γ also stand for the longer waves that the mesh misses, so their shares, and those of the lowest frequencies, depend on the mesh. The four-phonon rates are sampled at random, so the lifetime and share of a mode that is scattered mostly that way can be far off.", "Tunnelling between branches is in the conductivity, and is left out of the shares of the heat and of the medians.", "The grains' walls are taken to scatter every phonon. The values by axis within one grain have the bulk crystal's tunnelling.", "An element's sites are numbered in the order in which the structure lists them.", "Wavevectors q are in the reciprocal axes of the conventional cell.", "The values leave out spin–orbit coupling.", "The remaining notes are on the crystal's structure and ground state.", "Without spin–orbit coupling, a narrow gap in r²SCAN+rVV10 of a compound of Sb, Te, Hg or Tl can be too wide as well as too narrow."], "caution": "Some of these results are doubtful; see the notes after them.", "structure": {"cell": {"a": 4.377, "b": 13.178, "c": 6.247}, "sites": [["In", "4d", 0, 0.16, 0], ["Te", "2a", 0, 0, 0.2784], ["Te", "4d", 0, 0.3502, 0.2085]], "relaxed_in": "r²SCAN+rVV10", "starting_structure": "a calculated one from the Materials Project"}, "values": {"conductivity_W_per_m_K": 0.75, "conductivity_by_axis_W_per_m_K": {"a": 1.1, "b": 0.6, "c": 0.54}, "isotopically_pure_conductivity_W_per_m_K": 0.76, "conductivity_in_100_nm_grains_W_per_m_K": 0.66, "conductivity_by_axis_within_one_100_nm_grain_W_per_m_K": {"a": 1.0, "b": 0.53, "c": 0.45}, "frequency_below_which_heat_is_carried_in_100_nm_grains_cm-1": {"50%": 34, "90%": 63}, "percent_of_heat_by_the_lowest_three_branches_in_100_nm_grains": 63, "lattice_thermal_diffusivity_mm2_per_s": 0.66, "isochoric_heat_capacity_MJ_per_m3_K": 1.14, "heat_carriers": {"median_free_path_nm": 6.7, "median_speed_km_per_s": 1.2, "median_lifetime_ps": 6.2, "percent_of_heat_capacity_that_carries_half_the_heat": 4.0}, "heat_carriers_along_the_best_direction": {"median_speed_km_per_s": 1.1, "median_lifetime_ps": 4.9, "percent_of_heat_capacity_that_carries_half_the_heat": 3.5}, "heat_carriers_along_the_worst_direction": {"median_speed_km_per_s": 0.86, "median_lifetime_ps": 7.5, "percent_of_heat_capacity_that_carries_half_the_heat": 1.0}, "frequency_below_which_heat_is_carried_cm-1": {"50%": 31, "90%": 60}, "percent_of_heat_by_frequency_cm-1": {"0 to 20": 28, "20 to 40": 39, "40 to 60": 23, "60 to 80": 5, "80 to 100": 0, "100 to 120": 2, "over 120": 4}, "percent_of_heat_by_branch": {"1": 29, "2": 27, "3": 12, "4": 9, "5": 9, "6": 7, "7 to 15": 8}, "modes_that_carry_the_most_heat": [{"branch": 3, "at": "q = (0, 0, 1/13)", "equivalent_wavevectors": 2, "frequency_cm-1": 10, "speed_km_per_s": 2.4, "lifetime_ps": 45, "percent_of_heat": 1.2}, {"branch": 1, "at": "q = (1/19, 1/5, 1/13)", "equivalent_wavevectors": 8, "frequency_cm-1": 10, "speed_km_per_s": 1.4, "lifetime_ps": 39, "percent_of_heat": 1.2}, {"branch": 2, "at": "q = (1/19, 0, 0)", "equivalent_wavevectors": 2, "frequency_cm-1": 8, "speed_km_per_s": 2.0, "lifetime_ps": 63, "percent_of_heat": 1.1}, {"branch": 1, "at": "q = (0, 0, 1/13)", "equivalent_wavevectors": 2, "frequency_cm-1": 7, "speed_km_per_s": 1.7, "lifetime_ps": 81, "percent_of_heat": 1.1}, {"branch": 2, "at": "q = (1/19, 1/5, 1/13)", "equivalent_wavevectors": 8, "frequency_cm-1": 15, "speed_km_per_s": 2.0, "lifetime_ps": 16, "percent_of_heat": 1.0}, {"branch": 2, "at": "q = (1/19, 1/5, 0)", "equivalent_wavevectors": 4, "frequency_cm-1": 12, "speed_km_per_s": 2.0, "lifetime_ps": 25, "percent_of_heat": 1.0}, {"branch": 2, "at": "q = (1/19, 0, 1/13)", "equivalent_wavevectors": 4, "frequency_cm-1": 8, "speed_km_per_s": 1.4, "lifetime_ps": 50, "percent_of_heat": 0.9}, {"branch": 2, "at": "q = (0, 1/5, 1/13)", "equivalent_wavevectors": 4, "frequency_cm-1": 9, "speed_km_per_s": 1.3, "lifetime_ps": 52, "percent_of_heat": 0.9}], "heat_capacity_weighted_anharmonic_linewidth_percent_of_frequency": 5.2, "that_linewidth_without_four_phonon_scattering_percent": 2.4, "cubic_forces_at_classical_thermal_displacements_percent_of_harmonic": 29, "four_phonon_percent_of_heat_carrying_phonons_scattering": 34, "tunnelling_percent_of_conductivity": 10}, "ground_state": {"method": "r²SCAN+rVV10", "program": "dft", "energy_above_hull_meV_per_atom": 9, "magnetic_order": "none"}, "notes_on_the_results": {"notes": ["The conductivity would be 88% higher without four-phonon scattering, and 3% lower in the relaxation-time approximation. The rise without four-phonon scattering is more than those collisions' share suggests, partly since it rests on modes with little other scattering, which are sampled coarsely.", "Our own correction for the longest sound waves, which phono3py's mesh samples poorly, gives 5% of the conductivity.", "Tunnelling isn't calculated again for the mean values without four-phonon scattering, with one isotope of each element and in grains, but is held at 0.07 W/(m K).", "By the fitted force constants, the lowest optical mode at Γ is 26 cm⁻¹, moving the atoms mostly along a, with 88% of its kinetic energy on Te (79% on Te1) and 12% on In; and the lowest mode of the waves that double the cell, at q = (0, 1/2, 1/2), is 18 cm⁻¹, moving the atoms mostly along a, with 89% of its kinetic energy on Te (81% on Te1) and 11% on In. Under 40 cm⁻¹ the fit can be off by tens of cm⁻¹, and can hide a weak instability.", "At 600 K its phonons are strongly damped. Heat then also shifts their frequencies, which is left out, and can change the value by a third or more.", "A separate calculation of its harmonic spectrum, by frozen waves, found no imaginary mode at its own wavevectors.", "The remaining notes are on the crystal's structure and ground state.", "The crystal lies 9 meV per atom above another structure of this formula, one from our own calculations in space group Cc."]}, "run_times": {"this_property": ["Drawing of randomly displaced supercells: 1 s on 4 vCPUs (AMD EPYC).", "r²SCAN+rVV10 single point, 132 runs: from 8 s (30 atoms, 6 k-points) to 22 s (30 atoms, 8 k-points) on 16 vCPUs (AMD EPYC), summing to 28 min.", "r²SCAN+rVV10 single point, 90 runs: from 20 s (20 atoms, 9 k-points) to 42 s (25 atoms, 2×2×2 k-mesh) on 4 vCPUs (AMD EPYC), summing to 42 min.", "r²SCAN DFPT permittivity and Born charges with their ground state (5 atoms, 192 k-points, further k-points of its own for the field's response): 52 s on 16 vCPUs (AMD EPYC).", "phono3py and FourPhonon, phonon Boltzmann transport with three-phonon scattering and randomly sampled four-phonon processes, after a fit of force constants to given forces (5 atoms, 2,470 three-phonon q-points): 4.7 min on 16 vCPUs (AMD EPYC).", "Together these used 12 vCPU-hours."]}}